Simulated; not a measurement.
{"formula": "Cd2BeO3", "space_group": "Cmc2_1", "property": "point defect", "of": {"defect": "Cl on O's site", "site": ["O", "8b", 0.1367, 0.1936, 0.5453]}, "method": {"name": "r²SCAN supercell at one k-point, searched from several starting structures in PBEsol, relaxed in VASP, given its energies by single points in our DFT code, corrected for its size, and set against HSE06's band edges", "program": "VASP 6.6.1 for the supercells' structures, with our DFT code for their energies, our DFT code for the band edges and the permittivity, and pydefect 0.10.1 for the correction", "known_error": "Twenty donors' levels were 0.15 eV from measured ones on average, but the seven deeper than 0.1 eV were 0.4 off and the worst 1.4; formation energies were 0.5 eV off for Schottky and Frenkel pairs, nearly all in halides, and a like calculation of neutral oxygen vacancies was 0.8 eV off. All those tests but the oxygen vacancies' had VASP's energies for the supercells, and not our DFT code's. The cells weren't relaxed again in our DFT code, which would usually change the energies only slightly."}, "notes": ["Only the nearest neighbours are listed, so longer bonds may be left out.", "The remaining notes are on the crystal's structure and ground state.", "The gap of an oxide of Zn, Cd, In or tetravalent Sn in r²SCAN is often half the real one."], "caution": "Some of these results are doubtful; see the notes after them.", "structure": {"cell": {"a": 10.066, "b": 5.78, "c": 4.972}, "sites": [["Cd", "8b", 0.1554, 0.186, 0], ["Be", "4a", 0, 0.3484, 0.4795], ["O", "4a", 0, 0.4127, 0.1562], ["O", "8b", 0.1367, 0.1936, 0.5453]], "relaxed_in": "r²SCAN", "starting_structure": "a calculated one from the Alexandria database"}, "values": {"host_band_gap_eV": 2.15, "stable_charges": [1, 0], "further_charges_may_be_stable": true, "transition_levels": [{"charges": "+1/0", "above_valence_band_eV": 2.12, "below_conduction_band_eV": 0.03, "kind": "shallow donor"}], "formation_energy_with_fermi_level_at_valence_band_top_eV": {"+1": -1.12, "0": 0.99}, "formation_energy_with_fermi_level_in_mid_gap_eV": -0.05, "growth_for_these_energies": {"favours_the_defect": "most", "chemical_potentials_from_elements_at_0_K_eV": {"Cl": -2.08, "O": -2.51}, "in_equilibrium_with": ["the phases into which the crystal would decompose, in its place", "elemental Cd", "solid CdO from the Materials Project", "solid Cd₃O₂Cl₂ from the Materials Project"]}}, "ground_state": {"method": "r²SCAN", "program": "our DFT code", "energy_above_hull_meV_per_atom": 82, "magnetic_order": "none"}, "notes_on_the_results": {"notes": ["Charges from +1 to −1 were calculated, in a supercell of 72 atoms whose images lie 9.9 Å apart. There, at one mean-value k-point, away from Γ, VASP relaxed ten defect structures with PBEsol, and then, with r²SCAN, the best at each charge that the defect held. A relaxation stops, often at its first step in the second functional, once it is predicted to gain under 4 meV more in the first or 8 meV in the second, and that gain is counted. One that runs out of steps may have up to 50 meV left. The size correction (after Kumagai and Oba) uses a static permittivity of 9.6 to 14.1 by axis. Of two sites it is on the one that is lowest at a charge of +1, by 0.67 eV in PBEsol. Its other charges were started only there, and on another site its levels may differ.", "Aligned by the mean electrostatic potential, HSE06's valence-band top lies 0.73 eV below r²SCAN's, and its conduction-band bottom 0.23 eV above r²SCAN's, whose gap is 1.19 eV with the supercell's settings. Unless it is said below, a deep level stays put while those edges move, so its depth changes by that edge's shift.", "The formation energies and levels are from single points in our DFT code with r²SCAN, at the same k-point, on the structures that VASP relaxed: the perfect cell's and the defect's at a charge of +1. The elements' energies are our DFT code's too, as the chemical potentials are. The structures, the spins, the orbitals that decide which states count and the band masses are VASP's. So are r²SCAN's own gap and band edges above.", "The level (+1/0) is shallow: no deeper state of its electron was found by a search that began in PBEsol, and a hydrogen-like model with a calculated band mass of 0.26 free-electron masses binds it by roughly 0.03 eV.", "At a charge of +1, it has 1 Be at 2.25 Å and 4 Cd at 2.53 to 2.85 Å, where O had 1 Be at 1.67 Å and 4 Cd at 2.21 to 2.72 Å.", "These energies put the crystal 82 meV per atom above its competing phases of other formulas, so it is taken as level with them, which narrows the chemical potentials' range or fixes them.", "At a charge of −1 the extra electrons spread widely from each of the search's usual starting structures that settled in PBEsol, whose conduction band lies too low. So three distorted starting structures were relaxed again at a k-point where that band lies 1.07 eV higher. None gave a settled structure with those electrons localised in the gap. A DX centre isn't ruled out.", "Cl₂ and O₂ are taken as no richer than at 1000 K and 1 bar, and all else is at 0 K. With the Fermi level less than 1.12 eV above the valence-band top its energy is below zero, so it would form until it had pushed the Fermi level back. No growth is in equilibrium with so unstable a crystal. Its own atoms' chemical potentials are on average 0.08 eV higher than those that are used, and one element's may be many times that, which would shift the formation energies, but not the levels. The supercell's shape and volume were held, and the strain around this Cl reaches its images, so the formation energies may be too high or too low."]}, "run_times": {"this_property": ["Our DFT code, r²SCAN single point (12 atoms, 72 k-points): 12 s on 4 vCPUs (Intel Xeon Platinum 8259CL).", "Our DFT code, HSE06 single point with band energies (12 atoms, 150 k-points, bands at 3 k-points): 47 s on 16 vCPUs (AMD EPYC).", "Our DFT code, r²SCAN single point with band energies (12 atoms, 150 k-points, bands at 4 k-points): 7 s on 4 vCPUs (AMD EPYC 9R45).", "Our DFT code, r²SCAN DFPT Γ-point phonons, permittivity and Born charges with their ground state (12 atoms, 160 k-points, further k-points of its own for the field's response): 1.7 min on 16 vCPUs (AMD EPYC).", "pydefect, finite-size charge corrections, 9 runs: 2 to 5 s each on 4 vCPUs, summing to 30 s.", "Our DFT code, r²SCAN single point, 2 runs (72 atoms, 1 k-point): 21 s and 25 s (charged cell) on 4 vCPUs (Intel Xeon).", "Its runs, timed or not, include those on the perfect crystal, and any on an element, but not those behind its hull of competing phases."]}}